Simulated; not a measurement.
{"formula": "W4MoCr5", "space_group": "P4/mmm", "property": "electric field gradients and quadrupole couplings", "method": {"name": "r²SCAN", "program": "dft", "known_error": "In our tests on 74 crystals, none a known magnet or with a U, 83 quadrupole couplings lay typically 10% from the measured ones, but small ones can be far off, and in four salts with nearly degenerate d orbitals Fe's Mössbauer splittings were mostly 1.6 to 3 times too large."}, "notes": ["The gradients are for atoms at rest. Vzz is the tensor's principal value of largest size. A coupling is the size of eQVzz/h, for the isotope's tabulated quadrupole moment Q (Stone, IAEA, INDC(NDS)-0833, 2021). A site's number counts its element's sites in the structure's order.", "Spin–orbit coupling is left out, which can move the gradients at and beside W. In our tests it moved some heavy elements' by next to nothing, and Bi's in Bi₂Se₃ by over half.", "We haven't compared a gradient at W1 and W2 with measurement, so the known error doesn't cover it.", "The gradients are those of the magnetic state, whose order, uneven filling of the orbitals or slight distortion can give a site a gradient or an asymmetry that the structure's symmetry forbids. Where it makes a site's atoms differ, the largest is given. An NQR line leaves out the hyperfine field of that order, which would split it.", "The remaining notes are on the crystal's structure and ground state.", "r²SCAN puts the magnetic metals Cr, Fe and Co too low in energy beside many of their compounds, so one that has been made can seem unstable, most of all where that element is among its competing phases."], "caution": "Some of these results are doubtful; see the notes after them.", "values": {"sites": {"W1": {"Vzz_1e21_V_per_m2": -0.04, "asymmetry": 0.0}, "W2": {"Vzz_1e21_V_per_m2": 0.39, "asymmetry": 0.0}, "Mo": {"Vzz_1e21_V_per_m2": -0.18, "asymmetry": 0.0, "isotope": "95Mo", "quadrupole_coupling_size_MHz": 0.096, "highest_NQR_line_MHz": 0.029}, "Cr1": {"Vzz_1e21_V_per_m2": 0.05, "asymmetry": 0.0, "Vzz_axis": "along c", "isotope": "53Cr", "quadrupole_coupling_size_MHz": 0.177, "highest_NQR_line_MHz": 0.088}, "Cr2": {"Vzz_1e21_V_per_m2": -0.04}, "Cr3": {"Vzz_1e21_V_per_m2": 0.09, "asymmetry": 0.0, "Vzz_axis": "along c", "isotope": "53Cr", "quadrupole_coupling_size_MHz": 0.331, "highest_NQR_line_MHz": 0.165}}}, "structure": {"cell": {"a": 3.008, "c": 15.052}, "sites": [["W", "2g", 0, 0, 0.1998], ["W", "2g", 0, 0, 0.4], ["Mo", "1a", 0, 0, 0], ["Cr", "1d", 0.5, 0.5, 0.5], ["Cr", "2h", 0.5, 0.5, 0.0996], ["Cr", "2h", 0.5, 0.5, 0.2999]], "relaxed_in": "r²SCAN", "starting_structure": "a calculated one from the Alexandria database"}, "ground_state": {"method": "r²SCAN", "program": "dft", "energy_above_hull_meV_per_atom": 154, "magnetic_order": "ferrimagnetic", "kind_of_order_is_decided_in_this_method": false}, "notes_on_the_results": {"notes": ["At Cr2, a coarser mesh of k-points changes the gradient by 42%.", "At Cr3, a coarser mesh of k-points changes the gradient by 7%.", "By Löwdin's projections, Cr1's d orbitals hold 5.26 electrons, and dxy + dx²−y² − (dxz + dyz)/2 − dz² is 0.00, with z along the axis of Vzz; Cr2's d orbitals hold 5.22 electrons, and dxy + dx²−y² − (dxz + dyz)/2 − dz² is 0.00, with z along the axis of Vzz; Cr3's d orbitals hold 5.27 electrons, and dxy + dx²−y² − (dxz + dyz)/2 − dz² is 0.00, with z along the axis of Vzz. These counts move charge from anions to cations, so they compare only between sites with like neighbours, and to about 0.03 electron. A positive imbalance makes Vzz more positive, but uneven p orbitals, which aren't counted, often outweigh it.", "At W1, W2 and Mo, a coarser mesh of k-points may change the gradient by up to a quarter, or by 0.04 × 10²¹ V/m² where it is small.", "At Cr2 the asymmetry comes out as 0.00, with Vzz along c, and 53Cr's coupling and highest NQR line as 0.141 and 0.07 MHz. Only Vzz is given as a value, and it shows only that the gradient is near zero, since in a metal so small a one may be mostly the k-mesh's noise.", "The remaining notes are on the crystal's structure and ground state.", "The magnetic order is undecided, since the lowest states are too close to rank with confidence. DFT often gives a metal weak moments that the real one lacks, so this one's may not be real.", "Spin–orbit coupling takes the ground state's largest spin moment from 0.41 to 0.23 μB."]}, "run_times": {"this_property": ["r²SCAN single point with electric field gradients, 2 runs (10 atoms, spin-polarised): 56 s (1,350 k-points) and 83 s (2,888 k-points) on 16 vCPUs (AMD EPYC).", "r²SCAN single point (10 atoms, 676 k-points, spin-polarised): 43 s on 16 vCPUs (AMD EPYC).", "Together these used 49 vCPU-minutes."]}}